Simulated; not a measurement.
{"formula": "Ca3MgNi14", "space_group": "R3m", "property": "relaxed structure and formation energy", "method": {"name": "r²SCAN", "program": "dft", "known_error": "On magnetic metals in our tests, it missed measured formation enthalpies by 0.08 eV per atom and volumes by 2% on average. Its competing phases and elements may have used any of our builds. Put on one zero, their energies agreed within 0.13 meV per atom in nine of ten, but about one magnetic run in fifty ended in another state."}, "notes": ["A learned potential took the relaxation's first steps, and DFT finished it. No distortion of lower symmetry was looked for, except any that an order of spins or orbitals brings, so the crystal may be unstable against one.", "The hull is built from a list of measured and predicted phases of these elements, in the same method. Most of those were relaxed by a learned potential and then loosely by DFT, which in a few left the potential's cell as it was.", "In our tests the cohesive energies of 22 transition metals missed by 0.4 eV per atom on average, and a compound carries its elements' errors in proportion.", "The states at the Fermi level are averaged over about 0.1 eV.", "A label such as Ca1 counts that element's sites, in the structure's order.", "The formation energy is relative to fcc Ca, hcp Mg and ferromagnetic fcc Ni.", "Our list of phases has no other structure of this formula, so none was compared.", "The relaxed crystal is itself among the listed phases, one from the Materials Project.", "r²SCAN can give a metal moments that are too large, or that the real one lacks, and can choose the wrong order."], "structure": {"cell": {"a": 4.893, "c": 35.291}, "sites": [["Ca", "3a", 0, 0, 0], ["Ca", "3a", 0, 0, 0.0983], ["Ca", "3a", 0, 0, 0.2034], ["Mg", "3a", 0, 0, 0.2978], ["Ni", "3a", 0, 0, 0.4279], ["Ni", "3a", 0, 0, 0.5384], ["Ni", "3a", 0, 0, 0.6495], ["Ni", "3a", 0, 0, 0.761], ["Ni", "3a", 0, 0, 0.8723], ["Ni", "9b", 0.166, 0.834, 0.3732], ["Ni", "9b", 0.1669, 0.8331, 0.4834], ["Ni", "9b", 0.1665, 0.8335, 0.5936]], "relaxed_in": "r²SCAN", "before_relaxation": {"source": "a calculated one from the Materials Project", "space_group": "R3m", "cell": {"a": 4.988, "c": 35.866}, "sites": [["Ca", "3a", 0, 0, 0], ["Ca", "3a", 0, 0, 0.0979], ["Ca", "3a", 0, 0, 0.2023], ["Mg", "3a", 0, 0, 0.2982], ["Ni", "3a", 0, 0, 0.4277], ["Ni", "3a", 0, 0, 0.5379], ["Ni", "3a", 0, 0, 0.6494], ["Ni", "3a", 0, 0, 0.7611], ["Ni", "3a", 0, 0, 0.8719], ["Ni", "9b", 0.1657, 0.8343, 0.3728], ["Ni", "9b", 0.167, 0.833, 0.4831], ["Ni", "9b", 0.1672, 0.8328, 0.5935]]}}, "values": {"formation_energy_eV_per_atom": -0.108, "energy_above_hull_meV_per_atom": 0, "cohesive_energy_eV_per_atom": 4.17, "band_gap_eV": 0.0, "states_at_fermi_level_per_eV_per_atom": 0.71, "unenhanced_sommerfeld_coefficient_mJ_per_K2_per_mol_of_atoms": 1.67, "density_g_per_cm3": 6.58, "volume_Å3_per_atom": 13.55, "magnetic_order": "ferromagnetic", "kind_of_order_is_decided_in_this_method": true, "net_moment_μB_per_formula_unit": 6.28, "dimensions_of_bonding": 3, "is_polar": true, "nearest_neighbours_Å": {"Ni–Ni": 2.39, "Mg–Ni": 2.78, "Ca–Ni": 2.82}, "neighbours": {"Ca1": "12 Ni (6 at 2.82, 3 at 2.89 and 3 at 2.94 Å), 3 Mg at 3.09 Å and 1 Ca at 3.47 Å", "Ca2": "18 Ni (6 at 2.83, 6 at 3.05 and 6 at 3.20 Å) and 1 Ca at 3.47 Å", "Ca3": "18 Ni (6 at 2.83, 6 at 3.09 and 6 at 3.16 Å) and 1 Mg at 3.33 Å", "Mg": "12 Ni (6 at 2.78, 3 at 2.90 and 3 at 3.01 Å) and 4 Ca (3 at 3.09 and 1 at 3.33 Å)", "Ni1, Ni2, Ni4 and Ni5": "9 Ni (6 at 2.39 to 2.42 and 3 at 2.83 Å) and 3 Ca at 2.83 Å", "Ni3": "6 Ni (3 at 2.42 and 3 at 2.46 Å), 3 Ca at 2.89 Å and 3 Mg at 2.90 Å [icosahedron]", "Ni6": "7 Ni (2 at 2.39, 2 at 2.44 and 3 at 2.46 Å), 4 Ca (2 at 2.82 and 2 at 3.20 Å) and 1 Mg at 3.01 Å [icosahedron]", "Ni7": "8 Ni at 2.40 to 2.45 Å and 4 Ca (2 at 3.05 and 2 at 3.09 Å) [icosahedron]", "Ni8": "7 Ni at 2.39 to 2.45 Å, 2 Mg at 2.78 Å and 3 Ca (1 at 2.94 and 2 at 3.16 Å) [icosahedron]"}, "lowest_mixture_of_other_formulas": [{"formula": "Ca2Ni7", "space_group": "R-3m", "share_of_atoms": 0.625, "formation_energy_eV_per_atom": -0.105, "structure_is_from": "the Materials Project"}, {"formula": "CaMg2Ni9", "space_group": "R-3m", "share_of_atoms": 0.333, "formation_energy_eV_per_atom": -0.126, "structure_is_from": "the Materials Project"}, {"formula": "Ni", "share_of_atoms": 0.042}], "energy_above_that_mixture_meV_per_atom": 0}, "run_times": {"relaxation_and_ground_state": ["r²SCAN single point, 28 runs: from 14 s (18 atoms, 147 k-points, light settings) to 5.5 min (36 atoms, 98 k-points, spin-polarised, light settings) on 4 vCPUs, summing to 64 min.", "r²SCAN single point, 26 runs (spin-polarised, light settings): from 12 s (18 atoms, 147 k-points) to 1.9 min (36 atoms, 98 k-points) on 16 vCPUs, summing to 19 min.", "r²SCAN single point, 2 runs (spin-polarised): 5 s (18 atoms, 432 k-points) and 9 s (36 atoms, 100 k-points, light settings) on one H100 GPU.", "r²SCAN relaxation (18 atoms, 200 k-points, spin-polarised, 4 steps): 5 s on one H100 GPU.", "r²SCAN single point, 2 runs (18 atoms, 147 k-points, spin-polarised, light settings): 3.0 to 4.6 min each on 16 vCPUs (AMD EPYC).", "r²SCAN single point with band energies (18 atoms, 400 k-points, bands at 104 k-points, spin-polarised): 80 s on 16 vCPUs (AMD EPYC).", "Together these used 12 vCPU-hours and 19 s of an H100."]}}